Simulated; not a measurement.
{"formula": "NaMnF3", "space_group": "Pnma", "property": "relaxed structure and formation energy", "method": {"name": "r²SCAN+U (U = 1.7 eV on Mn)", "program": "dft", "known_error": "On oxides and halides with a U in our tests, it missed measured formation enthalpies by 0.03 eV per atom and volumes by 1% on average. Its competing phases and elements may have used any of our builds. Put on one zero, their energies agreed within 0.13 meV per atom in nine of ten, but about one magnetic run in fifty ended in another state."}, "notes": ["A learned potential took the relaxation's first steps, and DFT finished it. No distortion of lower symmetry was looked for, except any that an order of spins or orbitals brings, so the crystal may be unstable against one.", "The hull is built from a list of measured and predicted phases of these elements, in the same method. Most of those were relaxed by a learned potential and then loosely by DFT, which in a few left the potential's cell as it was.", "The energies of the metals with a U, and of O₂, F₂ and Cl₂, each have a shift that is fitted to measured formation enthalpies.", "In our tests on fluorides of Cr and Co, the method favoured the metal's higher valence by about 0.2 eV per metal atom, which bears on the energy above the hull.", "A label such as F1 counts that element's sites, in the structure's order.", "The formation energy is relative to bcc Na, Mn's fitted energy and F₂'s fitted energy.", "In our tests on five chlorides and bromides, the gap in r²SCAN with a U was up to 1.5 eV too narrow. We have tested no fluoride, whose gap may be several eV too narrow.", "r²SCAN+U can choose the wrong magnetic order, or give one to a crystal that really has none."], "values": {"formation_energy_eV_per_atom": -2.974, "energy_above_hull_meV_per_atom": 0, "band_gap_eV": 3.89, "gap_is_direct": false, "least_direct_gap_eV": 3.99, "density_g_per_cm3": 3.55, "volume_Å3_per_atom": 12.63, "magnetic_order": "antiferromagnetic", "kind_of_order_is_decided_in_this_method": true, "net_moment_μB_per_formula_unit": 0.0, "dimensions_of_bonding": 3, "is_polar": false, "nearest_neighbours_Å": {"Mn–F": 2.11, "Na–F": 2.27}, "neighbours": {"Na": "8 F at 2.27 to 2.87 Å [1 more F at 3.41 Å]", "Mn": "6 F (4 at 2.11 and 2 at 2.13 Å) [MnF₆ octahedron, angles 87 to 93°]", "F1": "2 Mn at 2.13 Å and 2 Na at 2.27 and 2.33 Å", "F2": "2 Mn at 2.11 Å and 3 Na (1 at 2.29, 1 at 2.59 and 1 at 2.87 Å)"}, "shortest_distances_of_other_pairs_Å": {"Na–Mn": 3.22, "Na–Na": 3.85, "Mn–Mn": 3.98}, "lowest_mixture_of_other_formulas": [{"formula": "Na2MnF4", "space_group": "Pbam", "share_of_atoms": 0.7, "formation_energy_eV_per_atom": -2.972, "structure_is_by_analogy": true}, {"formula": "MnF2", "space_group": "P4_2/mnm", "share_of_atoms": 0.3, "formation_energy_eV_per_atom": -2.953, "structure_is_from": "the Materials Project"}], "energy_above_that_mixture_meV_per_atom": -8}, "measured": ["Measured at an unlisted temperature: a = 5.747 Å, b = 8.004 Å and c = 5.548 Å (Ricerca Scientifica 39, 21, 1969; COD 1527946). The relaxed volume is 1.1% smaller. In the measured cell, the relaxed fractional coordinates put every atom within 0.15 Å of its measured place.", "The measured magnetic order is antiferromagnetic, in a G-type pattern, at low temperature (quoted by Kc et al., arXiv:1611.00845, 2016).", "The measured Néel temperature is 66 K (quoted by Dubrovin et al., arXiv:2110.13026, 2021).", "A real order can be non-collinear, or repeat over a longer distance than any of the few arrangements that are calculated.", "Measured: density 3.508 g/cm³ (X-ray density).", "Measured: density 3.48 g/cm³.", "Measured: volume 12.76 Å³/atom (diffraction)."], "structure": {"cell": {"a": 5.756, "b": 7.968, "c": 5.506}, "sites": [["Na", "4c", 0.0616, 0.25, 0.5182], ["Mn", "4a", 0, 0, 0], ["F", "4c", 0.4428, 0.25, 0.3757], ["F", "8d", 0.1951, 0.5656, 0.3098]], "relaxed_in": "r²SCAN+U (U = 1.7 eV on Mn)", "before_relaxation": {"source": "a measured one from the Crystallography Open Database", "space_group": "Pnma", "cell": {"a": 5.747, "b": 8.004, "c": 5.548}, "sites": [["Na", "4c", 0.0532, 0.25, 0.4926], ["Mn", "4a", 0, 0, 0], ["F", "4c", 0.4466, 0.25, 0.3792], ["F", "8d", 0.1935, 0.5578, 0.3124]]}}, "notes_on_the_results": {"notes": ["Through its 8 F, Na shares faces with 2 Mn, edges with 4 Na and 4 Mn, and corners with 6 Na and 2 Mn. Through its 6 F, Mn shares faces with 2 Na, edges with 4 Na, and corners with 2 Na and 6 Mn (Mn–F–Mn 138 to 142°).", "Another structure of this formula, one built by analogy with a form of KMnF₃, in space group Imma, lies 17 meV per atom above the crystal.", "The relaxed crystal is itself among the listed phases, one from the Materials Project, and the Materials Project or the COD lists a sample in its space group.", "Occupations of the d shells' natural orbitals, out of 1 for each spin, with U = 1.7 eV on Mn: Mn, majority 1.00 × 3, 0.99 × 2 and minority 0.07 × 2, 0.03, 0.02 × 2.", "The band gap is indirect, from the zone-boundary point k = (0, 0.5, 0.5) to Γ. The least direct gap lies at Γ. Here k is in the reciprocal axes of the conventional cell."]}, "run_times": {"relaxation_and_ground_state": ["r²SCAN+U single point, 14 runs (spin-polarised): from 9 s (20 atoms, 36 k-points, light settings) to 61 s (40 atoms, 18 k-points, light settings) on 4 vCPUs, summing to 7.4 min.", "r²SCAN+U single point, 7 runs (spin-polarised): from 6 s (40 atoms, 16 k-points, light settings) to 13 s (20 atoms, 150 k-points) on 16 vCPUs, summing to 63 s.", "r²SCAN+U relaxation (20 atoms, 36 k-points, spin-polarised, 5 steps): 8 s on 16 vCPUs (AMD EPYC).", "r²SCAN+U single point with band energies, 2 runs (20 atoms, 150 k-points, spin-polarised): 19 s (bands at 20 k-points) and 25 s (bands at 93 k-points) on 16 vCPUs (Intel Xeon).", "Together these used 60 vCPU-minutes."]}}